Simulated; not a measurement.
{"formula": "MnAl12", "space_group": "Im-3", "property": "surface energy and work function", "of": {"face": "(1 1 0)", "termination": "Al, with 2 Al at 0.98 Å beneath it as cut"}, "method": {"name": "r²SCAN on a slab", "program": "dft", "known_error": "In our r²SCAN tests on four faces of Fe and Ni, work functions were 0.25 to 1.0 eV too low, and Fe's mean surface energy matched measurement; other magnets' are untested."}, "notes": ["The slab was started in the crystal's magnetic order, and no other was tried at the face.", "The surface stress is rough: in our test on one face of a metal, it went from 0.8 to 1.9 N/m with the mesh and the thickness.", "The moments are sizes, for each element's outermost atoms, however deep those lie. Each is within a sphere whose radius is about 0.4 of its atom's shortest bond, so a change in that bond at the face changes the value by that alone.", "The cut parts a slightly buckled plane of atoms, and a face that ends in the whole plane can have very different values.", "The cut breaks 40.7 Al–Al (2.76 to 2.92 Å) bonds per nm², for the two new faces together.", "The slab is bare and stoichiometric. A learned potential (PET-OMat) chose its cut and starting positions, from which r²SCAN relaxed it. A reconstruction may have been missed, and no other thickness was tried.", "The remaining notes are on the crystal's structure and ground state.", "r²SCAN can give a metal moments that are too large, or that the real one lacks, and can choose the wrong order."], "structure": {"cell": {"a": 7.457}, "sites": [["Mn", "2a", 0, 0, 0], ["Al", "24g", 0, 0.1868, 0.3042]], "relaxed_in": "r²SCAN", "starting_structure": "a calculated one from the Materials Project", "slab": {"atoms": 52, "thickness_A": 10.5, "surface_cell": {"a": 7.46, "b": 10.55, "gamma": 90.0}}}, "values": {"surface_energy_J_per_m2": 1.3, "work_function_eV": 4.59, "tensile_surface_stress_averaged_over_directions_N_per_m": 1.1, "outer_atoms_move_out_from_slab_middle_A": {"Al": 0.03}, "moment_within_spheres_of_topmost_atoms_μB": {"Mn": 2.45}, "their_moment_within_spheres_in_the_crystal_μB": {"Mn": 2.09}}, "ground_state": {"method": "r²SCAN", "program": "dft", "energy_above_hull_meV_per_atom": 3, "magnetic_order": "antiferromagnetic"}, "run_times": {"this_property": ["The learned potential PET-OMat, first guess at the structure, which DFT may not use (26 atoms): 10 s on 4 vCPUs (AMD EPYC).", "The learned potential PET-OMat, screening and relaxations of candidate slabs, 6 runs: from 10 s (at most 96 atoms) to 3.2 min (at most 200 atoms, 4 faces) on 16 vCPUs (AMD EPYC), summing to 8.0 min.", "r²SCAN relaxation in a fixed cell, 3 runs (spin-polarised, cell with vacuum, 4 steps): from 2.3 min (52 atoms, 20 k-points) to 13 min (130 atoms, 10 k-points) on 16 vCPUs (AMD EPYC), summing to 22 min.", "r²SCAN single point (130 atoms, 24 k-points, spin-polarised, cell with vacuum): 6.5 min on 32 vCPUs (AMD EPYC).", "r²SCAN single point, 5 runs (spin-polarised): from 51 s (26 atoms, 624 k-points) to 5.0 min (52 atoms, 48 k-points, cell with vacuum) on 16 vCPUs, summing to 12 min.", "Together these used 15 vCPU-hours.", "These runs were for 3 cuts of its faces together."]}}